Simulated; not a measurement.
{"formula": "Y8As4PSe3", "space_group": "R-3m", "property": "relaxed structure and formation energy", "method": {"name": "r²SCAN", "program": "dft", "known_error": "On compounds other than oxides and halides in our tests, it missed measured formation enthalpies by 0.06 eV per atom and volumes by 1.6% on average. Its competing phases and elements may have used any of our builds. Put on one zero, their energies agreed within 0.13 meV per atom in nine of ten, but about one magnetic run in fifty ended in another state."}, "notes": ["A learned potential took the relaxation's first steps, and DFT finished it. No distortion of lower symmetry was looked for, except any that an order of spins or orbitals brings, so the crystal may be unstable against one.", "The hull is built from a list of measured and predicted phases of these elements, in the same method. Most of those were relaxed by a learned potential and then loosely by DFT, which in a few left the potential's cell as it was.", "In our tests the cohesive energies of 22 transition metals missed by 0.4 eV per atom on average, and a compound carries its elements' errors in proportion.", "The states at the Fermi level are averaged over about 0.1 eV.", "A label such as Y1 counts that element's sites, in the structure's order.", "The formation energy is relative to hcp Y (ferromagnetic in r²SCAN, unlike the real metal; the moments lower that metal by about 40 meV per Y atom), black As (not its usual form), black P (measured enthalpies usually start from red P or else from white P, which lies higher) and trigonal Se.", "Our list of phases has no other structure of this formula, so none was compared."], "values": {"formation_energy_eV_per_atom": -1.967, "energy_above_hull_meV_per_atom": 9, "cohesive_energy_eV_per_atom": 5.43, "band_gap_eV": 0.0, "states_at_fermi_level_per_eV_per_atom": 0.3, "unenhanced_sommerfeld_coefficient_mJ_per_K2_per_mol_of_atoms": 0.7, "density_g_per_cm3": 5.49, "volume_Å3_per_atom": 24.17, "magnetic_order": "none", "dimensions_of_bonding": 3, "is_polar": false, "nearest_neighbours_Å": {"Y–As": 2.85, "Y–P": 2.86, "Y–Se": 2.93}, "neighbours": {"Y1": "3 As at 2.85 Å and 3 Se at 2.94 Å [YAs₃Se₃ octahedron]", "Y2": "3 As (2 at 2.85 and 1 at 2.92 Å), 1 P at 2.86 Å and 2 Se at 2.93 Å [YAs₃PSe₂ octahedron]", "As1": "6 Y at 2.92 Å", "As2": "6 Y at 2.85 Å", "P": "6 Y at 2.86 Å", "Se": "6 Y (4 at 2.93 and 2 at 2.94 Å)"}, "shortest_distances_of_other_pairs_Å": {"Y–Y": 3.96}, "lowest_mixture_of_other_formulas": [{"formula": "Y3As2Se", "space_group": "Immm", "share_of_atoms": 0.75, "formation_energy_eV_per_atom": -1.952, "structure_is_from": "OQMD"}, {"formula": "Y2PSe", "space_group": "R-3m", "share_of_atoms": 0.25, "formation_energy_eV_per_atom": -2.048, "structure_is_by_analogy": true}], "energy_above_that_mixture_meV_per_atom": 9}, "structure": {"cell": {"a": 8.18, "c": 20.02}, "sites": [["Y", "6c", 0, 0, 0.254], ["Y", "18h", 0.1626, 0.8374, 0.5848], ["As", "3a", 0, 0, 0], ["As", "9e", 0.5, 0, 0], ["P", "3b", 0, 0, 0.5], ["Se", "9d", 0.5, 0, 0.5]], "relaxed_in": "r²SCAN", "before_relaxation": {"source": "a calculated one from the Alexandria database", "space_group": "R-3m", "cell": {"a": 8.203, "c": 20.07}, "sites": [["Y", "6c", 0, 0, 0.2538], ["Y", "18h", 0.1624, 0.8376, 0.5846], ["As", "3a", 0, 0, 0], ["As", "9e", 0.5, 0, 0], ["P", "3b", 0, 0, 0.5], ["Se", "9d", 0.5, 0, 0.5]]}}, "notes_on_the_results": {"notes": ["Through its 3 As and 3 Se, Y1 shares edges with 12 Y, and corners with 6 Y (Y–As/Se–Y 180°). Through its 3 As, 1 P and 2 Se, Y2 shares edges with 12 Y, and corners with 6 Y (Y–As/P/Se–Y 180°).", "No lower state came from starting with parallel spins."]}, "run_times": {"relaxation_and_ground_state": ["The learned potential PET-MAD, first guess at the structure, which DFT may not use (16 atoms): 10 s on 4 vCPUs (AMD EPYC).", "r²SCAN single point, 2 runs (16 atoms): 13 s (108 k-points, light settings) and 15 s (3×3×3 k-mesh, spin-polarised) on 4 vCPUs (AMD EPYC).", "r²SCAN single point, 3 runs (16 atoms): from 9 s (108 k-points, spin-polarised, light settings) to 18 s (8×8×8 k-mesh) on 16 vCPUs (AMD EPYC), summing to 36 s.", "r²SCAN relaxation (16 atoms, 5×5×5 k-mesh, 4 steps): 18 s on 16 vCPUs (AMD EPYC).", "r²SCAN single point with band energies (16 atoms, 5×5×5 k-mesh, bands at 65 k-points): 14 s on 16 vCPUs (AMD EPYC).", "Together these used 21 vCPU-minutes."]}}